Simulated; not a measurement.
{"formula": "YbOsB4", "space_group": "Pbam", "property": "orbital make-up of the electronic states", "method": {"name": "r²SCAN, with Löwdin's projections of the states", "program": "our DFT code", "known_error": "In our tests on 61 crystals, our DFT code and VASP agreed within 0.05 eV on a centre and 1 point on a share nine times in ten, but another choice of orbitals often changes a share by 10 to 60% of itself, and typically moves a centre by 0.1 eV, or by 0.3 for an early metal's d and 0.7 for a metal's p."}, "notes": ["Our DFT code projects the states on free atoms' orbitals, made orthogonal by Löwdin's method, and our own script averages over energy, so counts and shares are approximate.", "A shell's centre is the mean energy of the middle 80% of its filled states, over all its element's atoms, and its marks are the means around their 10% and 90% points. Its count includes its share of the bonds, so a formally empty shell has one too.", "Energies are from the Fermi level, and states are counted down to −12 eV, or −17 for Yb 5d and B 2p. A shell may have gaps between its marks, so its centre is a mean and needn't be a level. Weight in a distant band can pull a mark far out, and the centre too.", "Densities of states are of both spins, and are converged to about 5%, except beside narrow peaks and in dips. Those at the Fermi level are averaged over about 0.1 eV, so beside a steep edge they take in its tail.", "The rest of the states lies in shells that aren't named, such as most elements' outer s, or in no orbital, as between the atoms. Most metals' empty p shells aren't projected on, so their neighbours' counts and shares take in part of that weight.", "The d shell of Yb is wide enough to take in part of the neighbours' states, so its weight in the filled states and at the Fermi level can be too high.", "These states are calculated without spin–orbit coupling, which would split Os 5d and Yb 4f.", "The remaining notes are on the crystal's structure and ground state.", "r²SCAN binds trivalent Yb too weakly, by about 0.6 eV for each Yb atom beyond its usual error, and divalent YbCl₂ by 0.4, in our tests against measurement. It also puts Yb's filled 4f levels too high, which narrows the gap of a compound of divalent Yb or closes it."], "caution": "The crystal's structure or ground state is in some doubt; see the notes after the results.", "values": {"filled_shells": {"Yb 5d": {"electrons_per_atom": 2.0, "centre_eV": -5.23, "lower_mark_eV": -11.4, "upper_mark_eV": -1.3}, "Yb 4f": {"electrons_per_atom": 13.5, "centre_eV": -0.69, "lower_mark_eV": -1.0, "upper_mark_eV": -0.4}, "Os 5d": {"electrons_per_atom": 6.6, "centre_eV": -3.75, "lower_mark_eV": -7.7, "upper_mark_eV": -0.9}, "B 2p": {"electrons_per_atom": 2.4, "centre_eV": -4.97, "lower_mark_eV": -9.9, "upper_mark_eV": -1.9}}, "states_at_the_fermi_level_per_eV_per_atom": 0.38, "mean_states_per_eV_per_atom_in_ranges_from_the_fermi_level": {"−1.5 to 0 eV": 1.67, "−0.3 to 0 eV": 0.69, "0 to 0.3 eV": 0.37, "0 to 1.5 eV": 0.24}, "shares_at_the_fermi_level_percent": {"Yb 4f": 53, "Os 5d": 25, "B 2p": 15, "Yb 5d": 5, "the rest": 2}, "states_at_the_fermi_level_per_eV_per_atom_of_its_element": {"Yb 5d": 0.11, "Yb 4f": 1.22, "Os 5d": 0.57, "B 2p": 0.084}}, "structure": {"cell": {"a": 5.938, "b": 11.479, "c": 3.51}, "sites": [["Yb", "4g", 0.1294, 0.1496, 0], ["Os", "4g", 0.1388, 0.4094, 0], ["B", "4h", 0.0251, 0.6923, 0.5], ["B", "4h", 0.1138, 0.5476, 0.5], ["B", "4h", 0.1352, 0.9699, 0.5], ["B", "4h", 0.2113, 0.8141, 0.5]], "relaxed_in": "r²SCAN", "starting_structure": "a calculated one from the Materials Project"}, "ground_state": {"method": "r²SCAN", "program": "our DFT code", "energy_above_hull_meV_per_atom": 0, "magnetic_order": "antiferromagnetic", "kind_of_order_is_decided_in_this_method": false}, "notes_on_the_results": {"notes": ["Within 1.5 eV of the Fermi level the density of states, per eV and atom and averaged over about 0.1 eV, is highest (4.76) at −0.75 eV. It stays above half of that from −0.93 to −0.48 eV. Within 1.5 eV of the Fermi level it is lowest (0.14) at +0.60 eV.", "The remaining notes are on the crystal's structure and ground state.", "The magnetic order is undecided, since the lowest states are too close to rank with confidence. DFT often gives a metal weak moments that the real one lacks, so this one's may not be real.", "Spin–orbit coupling takes the ground state's density of states at the Fermi level from 0.38 to 0.58 per eV per atom. So large a change may come from a sharp peak, and is then unreliable."]}, "run_times": {"this_property": ["Our DFT code, r²SCAN single point with density of states (48 atoms, 90 k-points, 660-point k-mesh for the density of states, spin-polarised): 5.0 min on 16 vCPUs (AMD EPYC)."]}}